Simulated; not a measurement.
{"formula": "InN", "space_group": "P6_3mc", "property": "a dopant's or impurity's charge states, levels and formation energy", "of": {"defect": "Zr on In's site"}, "series": ["Guests on In's site in InN (P6_3mc)", "Zr on In's site in different crystals"], "results": {"r²SCAN": {"method": {"name": "r²SCAN supercell at one k-point, searched from several starting structures in PBEsol, corrected for its size, and set against HSE06's band edges, with the energies of the states that are stable or nearly so from a larger supercell of 140 atoms at four k-points", "program": "VASP 6.6.1 for the supercells and the alignment of the band edges, and our DFT code for the host's permittivities, gap in HSE06 and competing phases, with our own scripts for the search, the relaxations and the size correction", "known_error": "As it's run here, against 33 measured levels of 4d and 5d metals on a site (21 in Si or Ge), this method was 0.18 eV off on average, or 14% of the gap (35% at worst), and mostly too high, where guessing mid-gap is 26% off. Any that it didn't find in the gap (5) count as at its edge. That passed our mark. As it's run here, 16 levels of single donors were 0.12 eV from measured ones on average, or 39% of their mean depth. It gave no value for 4 more, which may be the harder ones. For impurities of all sorts it missed our pass mark in Ge, since it lacked over a fifth of the levels and it often mistook the change from one guest to another: 29 levels were 24% of the gap off on average, and mostly too high. The tests of the method as it's run here weren't blind: the calculation, and our rules for which values count, were refined after results on those cases had been seen, though nothing was fitted to them. With earlier builds and no larger supercell, a blind test missed our pass mark on 20 donors, whose depths were 0.15 eV from measured ones on average (75% of the mean depth). Formation energies were checked only for 8 interstitial 3d metals in Si, and were 0.43 eV (16%) from measured ones on average, and mostly too low.", "formation_energies": "They are VASP's, all raised by 0.02 eV, which is our DFT code's difference from it on single points at a charge of +1, each with its own elements. That is because VASP's PAW files here are lighter."}, "values": {"host_band_gap_in_HSE06_eV": 0.68, "stable_charges": [1, 0], "further_charges_may_be_stable": true, "transition_levels": [{"charges": "+1/0", "rests_on": "a hydrogen-like model with r²SCAN's band mass", "above_valence_band_eV": 0.67, "below_conduction_band_eV": 0.01, "kind": "shallow donor"}], "formation_energy_with_fermi_level_at_valence_band_top_eV": {"+1": -1.25, "0": -0.58}, "formation_energy_with_fermi_level_in_mid_gap_eV": -0.92, "growth_for_these_energies": {"chemical_potentials_from_elements_at_0_K_eV": {"Zr": -3.96, "In": 0.0}, "in_equilibrium_with": ["elemental In", "solid Zr₃N₄ from the Materials Project"]}}, "bader_charges": {"method": "Bader's partition of r²SCAN's density in our DFT code, on VASP's structures and spins, in units of e. They are usually much smaller than formal charges.", "by_the_cell's_charge": {"+1": {"guest": 2.32, "atom_that_it_replaces": 1.55, "nearest_neighbours": [{"element": "N", "count": 4, "mean_charge": -1.63, "in_the_perfect_crystal": -1.55}]}}}, "second_code": {"method": "Our DFT code repeated the stable states in r²SCAN as single points on VASP's structures and spins, with its own PAW files and its own energies of the elements. It then searched each for a lower electronic state, with the spin free and the atoms held. The structures, the band edges, any change in a larger supercell and any hydrogen-like estimate are taken from the first calculation, so those aren't checked.", "formation_energy_from_the_elements_in_mid_gap": {"VASP_eV": -4.89, "dft_eV": -4.87, "difference_as_percent": 0.4}, "search_by_charge": {"+1": "It found no state more than 0.05 eV lower."}}}, "HSE06": {"method": {"name": "HSE06 supercell at one k-point, with the atoms relaxed from where r²SCAN left them after a search in PBEsol, and corrected for its size, with r²SCAN's changes of energy in a larger supercell of 140 atoms at four k-points", "program": "Our DFT code, after the semilocal runs in VASP 6.6.1, with our own scripts for the search, the relaxations and the size correction", "known_error": "As it's run here, against 33 measured levels of 4d and 5d metals on a site (21 in Si or Ge), this method was 0.12 eV off on average, or 10% of the gap (32% at worst), and mostly too high, where guessing mid-gap is 26% off. Any that it didn't find in the gap (6) count as at its edge. That passed our mark. As it's run here, 19 levels of single donors were 0.10 eV from measured ones on average, or 32% of their mean depth. It gave no value for 1 more, which may be the harder ones. For impurities of all sorts it missed our pass mark in Ge, since it lacked over a fifth of the levels and it often mistook the change from one guest to another: 30 levels were 24% of the gap off on average, and mostly too high. The tests of the method as it's run here weren't blind: the calculation, and our rules for which values count, were refined after results on those cases had been seen, though nothing was fitted to them. With an earlier build of VASP, no larger supercell and the atoms held, a blind test missed our pass mark on 20 donors, whose depths were 0.13 eV from measured ones on average (59% of the mean depth)."}, "values": {"host_band_gap_eV": 0.68, "stable_charges": [1, 0], "further_charges_may_be_stable": true, "transition_levels": [{"charges": "+1/0", "rests_on": "a hydrogen-like model with r²SCAN's band mass", "above_valence_band_eV": 0.68, "below_conduction_band_eV": 0.0, "kind": "shallow donor"}]}}, "DD-RSH-CAM": {"method": {"name": "DD-RSH-CAM supercell at one k-point, with the atoms relaxed from where r²SCAN left them after a search in PBEsol, and corrected for its size, with r²SCAN's changes of energy in a larger supercell of 140 atoms at four k-points", "program": "Our DFT code, after the semilocal runs in VASP 6.6.1, with our own scripts for the search, the relaxations and the size correction", "known_error": "As it's run here, against 31 measured levels of 4d and 5d metals on a site (21 in Si or Ge), this method was 0.17 eV off on average, or 13% of the gap (32% at worst), and mostly too high, where guessing mid-gap is 25% off. Any that it didn't find in the gap (6) count as at its edge. That passed our mark. It gave no value for 2 more. As it's run here, 20 levels of single donors were 0.15 eV from measured ones on average, or 50% of their mean depth, and mostly too deep. For impurities of all sorts it missed our pass mark in Ge, since it lacked over a fifth of the levels and it often mistook the change from one guest to another: 30 levels were 23% of the gap off on average, and mostly too high. The tests of the method as it's run here weren't blind: the calculation, and our rules for which values count, were refined after results on those cases had been seen, though nothing was fitted to them. With an earlier build of VASP, no larger supercell and the atoms held, a blind test missed our pass mark on 17 donors, whose depths were 0.19 eV from measured ones on average (79% of the mean depth)."}, "values": {"host_band_gap_eV": 0.68, "stable_charges": [1, 0], "further_charges_may_be_stable": true, "transition_levels": [{"charges": "+1/0", "rests_on": "a hydrogen-like model with r²SCAN's band mass", "above_valence_band_eV": 0.68, "below_conduction_band_eV": 0.0, "kind": "shallow donor"}]}}}, "agreement": "The functionals r²SCAN, HSE06 and DD-RSH-CAM agree that this defect can turn positive (a donor level), and that it is stable at a charge of +1 and 0. A level counts here however deep it is, and needn't dope the crystal. Further charges may be stable in each. The one level that can be compared is (+1/0): r²SCAN, HSE06 and DD-RSH-CAM make it shallow by the same hydrogen-like model, and differ by 1% of the gap. These results aren't independent: the hybrids start from r²SCAN's structures and spins, or from each other's, and try no other charge, and r²SCAN takes HSE06's band edges.", "formation_energy_from_the_elements_in_mid_gap": {"about": "The guest comes from its element at 0 K, and any atom that it replaces returns to its own, so no compound limits their chemical potentials. The Fermi level is in the middle of HSE06's gap, and each method has its own lowest charge there. The elements have r²SCAN's structures and magnetic orders in each method, but for weak moments and moves worth under 0.05 eV, and any change that r²SCAN found in a larger supercell is added in each. Unless it's noted otherwise, the r²SCAN and rev-vdW-DF2 values are VASP's, shifted by our DFT code's difference from it on single points in r²SCAN. The HSE06 value comes from the same code and supercells as its levels, with no dispersion forces. The rev-vdW-DF2 value comes from single points in VASP on r²SCAN's structures and spins, at each charge within 0.5 eV of the lowest in r²SCAN. HSE06's and rev-vdW-DF2's formation energies haven't been checked against measurements. HSE06's value rests on elemental Zr, and a hybrid is poorly suited to a metal with partly filled d bands.", "r²SCAN": {"program": "VASP, shifted towards our DFT code", "charge": 1, "energy_eV": -4.87}, "HSE06": {"program": "our DFT code", "charge": 1, "energy_eV": -4.97, "by_charge_with_fermi_level_at_valence_band_top_eV": {"+1": -5.31}}, "rev-vdW-DF2": {"program": "VASP, shifted towards our DFT code", "charge": 1, "energy_eV": -4.71}, "agreement": {"on_the_sign": "they agree", "spread_eV": 0.26, "spread_as_percent_of_the_mean_size": 5}}, "explaining_quantities": {"about": "These are for the first supercell, and the charges that came out stable, except those whose energy is only an estimate. Each functional relaxes from the last one's structure, and stops once it's predicted to gain under 8 meV more (16 in r²SCAN, after its first step), so distances may be a few hundredths of an Å off its own minimum, or still the last one's. One k-point can split bonds that should be equal, by as much as 6% for a soft centre in a narrow gap, and so a splitting of that size doesn't show a real distortion. A guest's move off its site may be false too. Orbitals are Kohn–Sham ones at the supercell's one k-point, which misses the band edges, and count from that functional's own valence-band top with no correction for the cell's charge, so they aren't transition levels. The nearest atoms needn't all be bonded.", "host_band_edges_on_r²SCAN's_structure_with_the_mean_potentials_aligned": {"r²SCAN": {"valence_band_top_eV": 0.0, "conduction_band_bottom_eV": 0.08}, "HSE06": {"valence_band_top_eV": -0.49, "conduction_band_bottom_eV": 0.19}}, "host_static_permittivity_in_HSE06_principal_values": [12.0, 12.0, 13.5], "r²SCAN": {"moments_and_shares": "within VASP's atomic spheres", "nearest_atoms_of_the_replaced_atom_Å": {"N": [2.16, 2.16, 2.16, 2.17]}, "by_charge": {"+1": {"nearest_atoms_Å": {"N": [2.09, 2.1, 2.1, 2.1]}, "guest_off_its_site_Å": 0.02, "largest_move_of_a_host_atom_Å": 0.09, "the_cell's_moment_μB": 0, "highest_filled_orbital": {"eV": -0.19, "percent_on_the_guest": 0}, "lowest_empty_orbital": {"eV": 1.32, "percent_on_the_guest": 1}}}}, "HSE06": {"moments_and_shares": "Hirshfeld's and Voronoi's, in our DFT code", "nearest_atoms_of_the_replaced_atom_Å": {"N": [2.16, 2.16, 2.16, 2.17]}, "by_charge": {"+1": {"nearest_atoms_Å": {"N": [2.08, 2.08, 2.08, 2.08]}, "guest_off_its_site_Å": 0.02, "largest_move_of_a_host_atom_Å": 0.1, "the_cell's_moment_μB": 0, "highest_filled_orbital": {"eV": -0.24, "percent_on_the_guest": 0}, "lowest_empty_orbital": {"eV": 1.94, "percent_on_the_guest": 1}}}}, "DD-RSH-CAM": {"moments_and_shares": "Hirshfeld's and Voronoi's, in our DFT code", "nearest_atoms_of_the_replaced_atom_Å": {"N": [2.16, 2.16, 2.16, 2.17]}, "by_charge": {"+1": {"nearest_atoms_Å": {"N": [2.07, 2.08, 2.08, 2.08]}, "guest_off_its_site_Å": 0.02, "largest_move_of_a_host_atom_Å": 0.11, "the_cell's_moment_μB": 0, "highest_filled_orbital": {"eV": -0.26, "percent_on_the_guest": 0}, "lowest_empty_orbital": {"eV": 2.1, "percent_on_the_guest": 1}}}}}, "structure": {"host": {"relaxed_in": "r²SCAN", "relaxed_by": "our DFT code", "cell": {"a": 3.547, "c": 5.722}, "sites": [["In", "2b", "1/3", "2/3", 0], ["N", "2b", "1/3", "2/3", 0.3794]], "starting_structure": "a measured one from the Crystallography Open Database"}, "defect_in_r²SCAN": {"supercell_vectors_Å": [[10.642, 0.0, 0.0], [5.321, 9.217, 0.0], [0.0, 0.0, 11.444]], "the_16_nearest_atoms_from_the_guest_by_charge_Å": {"+1": [["N", 0.0, 0.0, 2.09], ["N", 0.02, 1.99, -0.65], ["N", -1.73, -1.0, -0.65], ["N", 1.74, -0.99, -0.65], ["N", 0.0, -0.01, -3.51], ["In", 0.0, 2.05, -2.86], ["In", 1.79, -1.03, -2.86], ["In", -1.78, -1.04, -2.86], ["In", 1.79, -1.03, 2.88], ["In", 0.0, 2.06, 2.88], ["In", -1.79, -1.03, 2.88], ["In", -3.56, 0.01, 0.02], ["In", -1.77, -3.09, 0.02], ["In", -1.78, 3.09, 0.02], ["In", 1.79, -3.09, 0.02], ["In", 1.8, 3.08, 0.02]]}}}, "notes": {"on all the methods": ["Charges from +1 to −1 were calculated, in a supercell of 72 atoms whose images lie 10.6 Å apart. There, at one mean-value k-point, away from Γ, VASP relaxed 14 defect structures with PBEsol, and then, with r²SCAN, the best at each charge that the defect held. A relaxation stops, often at its first step in the second functional, once it is predicted to gain under 4 meV more in the first or 8 meV in the second (16 after its first step), and that gain is counted. One that runs out of steps may have up to 50 meV left. The size correction (after Kumagai and Oba) uses a static permittivity of 12.0 to 13.5 by axis, from our DFT code's perturbation theory with HSE06. That permittivity may not be converged. Of the structures in PBEsol, 4 began from random distortions, at a charge of +1. Where PBEsol left other forms near the best there, the lowest few were relaxed in r²SCAN too. That stage found no clearly lower state that is counted.", "With so narrow a gap in r²SCAN the bands are far from parabolic, so the band mass is rough, and so is a shallow level's depth.", "Only the nearest neighbours are listed, so longer bonds may be left out.", "Every value leaves out spin–orbit coupling.", "The host was relaxed with its symmetry kept. On a coarser k-mesh that both codes took, VASP's gap with the supercell's PAW files differs from our DFT code's in HSE06 by −0.010 eV (−1.4%), and in DD-RSH-CAM by +0.002 eV (+0.3%).", "DD-RSH-CAM's share of exact exchange comes from the electronic permittivity in HSE06, since r²SCAN nearly closes the gap, and wasn't made self-consistent. Fitted to the screening in the random-phase approximation on r²SCAN's bands, its inverse range is 1.35 Å⁻¹.", "The search can still miss a lower structure. In 91 settled defects of a random sample, twelve further random starting structures at each charge that they held lowered the least energy at some Fermi level by over 0.1 eV in 11, in r²SCAN's first supercell. The median of those falls was 0.4 eV (17% of the gap), and the largest 1.9 eV. Counting unstable charges too, 27 of 424 states fell by over 0.1 eV. This record's values include no such further random structures.", "To scale any error here, 0.1 eV is 15% of this crystal's gap in HSE06. The tests and other runs of ours that the methods' notes cite mostly used earlier builds of the programs."], "on r²SCAN": ["Its formation energy is below zero at every Fermi level, so either the crystal takes up this defect in bulk, or a competing phase that would limit it isn't listed.", "Aligned by the mean electrostatic potential, HSE06's valence-band top lies 0.49 eV below r²SCAN's, and its conduction-band bottom 0.11 eV above r²SCAN's, whose gap is 0.08 eV with the supercell's settings. Unless it is said below, a deep level stays put while those edges move, so its depth changes by that edge's shift.", "With r²SCAN, VASP also relaxed the states that are stable or nearly so in a larger supercell, of 140 atoms whose images lie 13.6 Å apart, and corrected them likewise. That changed their energies by +0.02 eV at +1. In that cell they and the perfect crystal were last relaxed with four k-points in place of one, which by itself changed their energies by up to 0.01 eV. The results include those changes, while the structures are the first cell's. Any other charge takes the change of the nearest one that was repeated. Counting from the valence-band top, the first cell alone gave (+1/0) shallow, under 0.01 eV from the conduction-band bottom by a hydrogen-like model.", "The level (+1/0) is shallow: no deeper state of its electron was found by a search that began in PBEsol, and a hydrogen-like model with a calculated band mass of 0.062 free-electron masses binds it by under 0.01 eV.", "At a charge of +1, it has 4 N at 2.10 Å, where In had 4 N at 2.16 Å.", "By these energies the crystal can't form from N₂ at 1000 K and 1 bar (−1.03 eV for N), so the growth that needs the least of that gas is taken, whether or not it is the best.", "Where Zr has a partly filled d or f shell, its levels are less sure, since r²SCAN misplaces such a shell. At a charge of −1 the extra electrons spread widely from each of the search's usual starting structures that settled in PBEsol, whose conduction band lies too low. So four distorted starting structures were relaxed again at a k-point where that band lies 1.12 eV higher. None gave a settled structure with those electrons localised in the gap. A DX centre isn't ruled out.", "The chemical potentials rest on energies at 0 K in r²SCAN, by our DFT code, of the elements, the host and any competing phases, each relaxed within its symmetry and searched for lower magnetic states in small cells. Those phases were picked from lists of known and predicted crystals by earlier calculations and learned potentials' estimates, so one may have been missed. Unmeasured cells that seem to be only the host with a little of the guest weren't counted."], "on HSE06": ["Our DFT code then relaxed the perfect cell and two of the defect's structures in HSE06, on the same lattice. The perfect cell's atoms hardly moved. The valence-band top and the gap of 0.68 eV are HSE06's by our DFT code for the crystal's own cell, whose atoms were relaxed likewise, but on a k-mesh and with its symmetry kept. That hardly changed the gap.", "At each structure's end our DFT code searched for a lower electronic state, with the net spin free. The atoms were held in that search, so it can miss a state that is lower only once they have moved. For the states that count it found none more than 0.03 eV lower.", "With r²SCAN, VASP also relaxed the states that are stable or nearly so in a larger supercell, of 140 atoms whose images lie 13.6 Å apart, and corrected them likewise. That changed their energies by +0.02 eV at +1. In that cell they and the perfect crystal were last relaxed with four k-points in place of one, which by itself changed their energies by up to 0.01 eV. HSE06 wasn't run in that cell, and its energies at those charges are given the same changes. Any other charge takes the change of the nearest one that was repeated.", "As the Fermi level rises through the gap, the defect's charge goes from +1 to 0. (+1/0) is shallow: no deeper state of its electron was found, and a hydrogen-like model with a calculated band mass of 0.062 free-electron masses binds it by under 0.01 eV. No negative state was found to be stable in the gap.", "Counting from the valence-band top, the study from r²SCAN's energies, in the same gap, has (+1/0) shallow, under 0.01 eV from the conduction-band bottom by a hydrogen-like model.", "At a charge of +1, it has 4 N at 2.08 Å, where In had 4 N at 2.16 Å.", "In HSE06 some of the charge is in a band at a charge of 0, so that state is left out.", "The defect's own relaxation in HSE06 gained 0.01 eV at +1.", "Where Zr has a partly filled d or f shell, its levels are less sure, since its starting structures and spins come from semilocal functionals, and a hybrid too can misplace such a shell. At a charge of −1 the extra electrons spread widely from each of the search's usual starting structures that settled in PBEsol, whose conduction band lies too low. So four distorted starting structures were relaxed again at a k-point where that band lies 1.12 eV higher. None gave a settled structure with those electrons localised in the gap. A DX centre isn't ruled out.", "These further numbers aren't settled. A state at a charge of 0 isn't counted, since some of the charge is in a band. If it is counted, then by HSE06's own states, at +1 and 0, (+1/0) lies 1.03 eV inside the conduction band. The energy of so spread an electron depends on the cell. At its one k-point, the perfect crystal's lowest empty level lies 1.30 eV above the conduction-band bottom, and the electron gains up to 0.12 eV by exchange with itself.", "A shallow level's depth isn't the hybrid's own, since the model takes the mass and permittivity that the study in r²SCAN used."], "on DD-RSH-CAM": ["Our DFT code then relaxed the perfect cell and two of the defect's structures in DD-RSH-CAM, on the same lattice. The perfect cell's atoms hardly moved. The valence-band top and the gap of 0.68 eV are DD-RSH-CAM's by our DFT code for the crystal's own cell, whose atoms were relaxed likewise, but on a k-mesh and with its symmetry kept. That hardly changed the gap. DD-RSH-CAM's share of exact exchange falls from 100% at short range to 14% at long range, which is the inverse of the crystal's electronic permittivity, and is half way between at 0.4 Å.", "At each structure's end our DFT code searched for a lower electronic state, with the net spin free. The atoms were held in that search, so it can miss a state that is lower only once they have moved. For the states that count it found none more than 0.03 eV lower.", "With r²SCAN, VASP also relaxed the states that are stable or nearly so in a larger supercell, of 140 atoms whose images lie 13.6 Å apart, and corrected them likewise. That changed their energies by +0.02 eV at +1. In that cell they and the perfect crystal were last relaxed with four k-points in place of one, which by itself changed their energies by up to 0.01 eV. DD-RSH-CAM wasn't run in that cell, and its energies at those charges are given the same changes. Any other charge takes the change of the nearest one that was repeated.", "As the Fermi level rises through the gap, the defect's charge goes from +1 to 0. (+1/0) is shallow: no deeper state of its electron was found, and a hydrogen-like model with a calculated band mass of 0.062 free-electron masses binds it by under 0.01 eV. No negative state was found to be stable in the gap.", "Counting from the valence-band top, the study from r²SCAN's energies, in HSE06's gap of 0.7 eV, has (+1/0) shallow, under 0.01 eV from the conduction-band bottom by a hydrogen-like model.", "At a charge of +1, it has 4 N at 2.08 Å, where In had 4 N at 2.16 Å.", "In DD-RSH-CAM some of the charge is in a band at a charge of 0, so that state is left out.", "The defect's own relaxation in DD-RSH-CAM gained 0.01 eV at +1.", "Where Zr has a partly filled d or f shell, its levels are less sure, since its starting structures and spins come from semilocal functionals, and a hybrid too can misplace such a shell. At a charge of −1 the extra electrons spread widely from each of the search's usual starting structures that settled in PBEsol, whose conduction band lies too low. So four distorted starting structures were relaxed again at a k-point where that band lies 1.12 eV higher. None gave a settled structure with those electrons localised in the gap. A DX centre isn't ruled out.", "These further numbers aren't settled. A state at a charge of 0 isn't counted, since some of the charge is in a band. If it is counted, then by DD-RSH-CAM's own states, at +1 and 0, (+1/0) lies 1.06 eV inside the conduction band. The energy of so spread an electron depends on the cell. At its one k-point, the perfect crystal's lowest empty level lies 1.47 eV above the conduction-band bottom, and the electron gains up to 0.24 eV by exchange with itself.", "A shallow level's depth isn't the hybrid's own, since the model takes the mass and permittivity that the study in r²SCAN used."]}, "run_times": ["HSE06 single point, with a search for lower states, in our DFT code (72 atoms): 283 s on 8 vCPUs (AMD EPYC).", "HSE06 relaxation, with a search for lower states, in our DFT code, 3 runs (72 atoms): 118 to 898 s each on 8 vCPUs (AMD EPYC, Intel Xeon).", "HSE06 band edges of the host in our DFT code (4 atoms): 7 s on 16 vCPUs (AMD EPYC).", "HSE06 relaxation of the host's own cell in our DFT code (4 atoms): 11 s on 8 vCPUs (AMD EPYC).", "DD-RSH-CAM single point, with a search for lower states, in our DFT code (72 atoms): 389 s on 8 vCPUs (AMD EPYC).", "DD-RSH-CAM relaxation, with a search for lower states, in our DFT code, 3 runs (72 atoms): 257 to 1,080 s each on 8 vCPUs (AMD EPYC, Intel Xeon).", "DD-RSH-CAM band edges of the host in our DFT code, 2 runs (4 atoms): 10 to 19 s each on 16 vCPUs (AMD EPYC, Intel Xeon).", "DD-RSH-CAM relaxation of the host's own cell in our DFT code (4 atoms): 12 s on 8 vCPUs (AMD EPYC).", "HSE06 single point of a reference in our DFT code, 2 runs (1 to 2 atoms): 24 to 71 s each on 8 vCPUs (AMD EPYC, Intel Xeon).", "r²SCAN single point, with a search for lower states, in our DFT code, 2 runs (72 atoms): 39 to 53 s each on 8 vCPUs (AMD EPYC).", "r²SCAN single point of a reference in our DFT code, 2 runs (1 to 2 atoms): 5 to 12 s each on 8 vCPUs (AMD EPYC, Intel Xeon)."]}